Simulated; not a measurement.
{"formula": "Co5Ni3", "space_group": "I-4m2", "property": "Bader charges", "method": {"name": "r²SCAN, with Bader's analysis of the density", "program": "our DFT code", "known_error": "In our tests on over 100 crystals, our DFT code's and VASP's mean charges of an element differed by 0.01 e in the median, and by about 0.3 e at most, in perchlorates, where our DFT code's match a calculation with all the electrons."}, "notes": ["Sites are numbered by element in the order of the structure's list, and are given only where an element's atoms differ by 0.05 e or more.", "A Bader charge is not an oxidation state: in a salt it's usually smaller, and in an alloy it also counts how the atoms share the space.", "Our own script averages the atoms' charges, and gives any maximum of the density on a bond between two like atoms of a non-metal or metalloid to those atoms.", "Electrons between the atoms, as in an electride, count as an atom's unless the density has a maximum there.", "The remaining notes are on the crystal's structure and ground state.", "r²SCAN puts the magnetic metals Cr, Fe and Co too low in energy beside many of their compounds, so one that has been made can seem unstable, most of all where that element is among its competing phases.", "r²SCAN can give a metal moments that are too large, or that the real one lacks, and can choose the wrong order."], "structure": {"cell": {"a": 3.531, "c": 13.666}, "sites": [["Co", "2a", 0, 0, 0], ["Co", "4e", 0, 0, 0.2506], ["Co", "4f", 0, 0.5, 0.1247], ["Ni", "2b", 0, 0, 0.5], ["Ni", "4f", 0, 0.5, 0.6232]], "relaxed_in": "r²SCAN", "starting_structure": "a calculated one from the Alexandria database"}, "values": {"mean_charges_e": {"Co": 0.1, "Ni": -0.17}, "charges_of_unlike_sites_e": {"Co1": 0.14, "Co2": 0.08, "Co3": 0.11}, "mean_basin_volumes_Å3": {"Co": 10.5, "Ni": 10.8}}, "ground_state": {"method": "r²SCAN", "program": "our DFT code", "energy_above_hull_meV_per_atom": 16, "magnetic_order": "ferromagnetic"}, "run_times": {"this_property": ["Our DFT code, r²SCAN single point with Bader charges (8 atoms, 1,125 k-points, spin-polarised): 2.3 min on 4 vCPUs (AMD EPYC)."]}}